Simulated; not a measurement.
{"defect": "a vacancy of In", "place": "2.6 Å into the In₀.₅Ga₀.₅As from interface 2, the lower (110) face of In₀.₅Ga₀.₅As under Al₂O₃", "stack": "Al₂O₃ on In₀.₅Ga₀.₅As(110)", "series": ["the In vacancy in a stack of Al₂O₃ on In₀.₅Ga₀.₅As(110), by its depth at interface 2, the lower (110) face of In₀.₅Ga₀.₅As under Al₂O₃"], "model": "The clean cell has 262 atoms and is 11.8 × 12.5 Å in the plane. It repeats 18 Å of In₀.₅Ga₀.₅As and 12 Å of amorphous Al₂O₃, with no vacuum. The cell is a periodic stack of 18 Å of In₀.₅Ga₀.₅As(110), at its own r²SCAN lattice in the plane, and 12 Å of amorphous Al₂O₃, of about 3.2 g/cm³. The alloy is ordered, with In and Ga in alternate (110) planes, and Ga in the outer ones. The channel's two faces have 8 Ga–O, 4 As–Al, 2 Ga–H and 2 As–H bonds. The film has just enough oxygen to close every shell. The learned potentials NEP89 and PET-MAD melted the film and cooled it over about 110 ps, with restraints that kept the faces' chosen bonds, the layers and a small dipole, and kept it from crystallising. It was chosen from several such quenches for a clean gap and a weak field in the channel, in r²SCAN. r²SCAN made and undid 12 defects in it, to let it settle, and relaxed its atoms and its period. A real interface has many local structures, and this is only one model. Its faces' As was allowed to bond to the film's metal but not to O, which sets a large dipole. Six As and two Ga atoms there are threefold. In HSE06 the film's bands, and probably its defects' levels with them, lie 1.5 eV lower against the channel than on a cation-terminated (001) face, and the barrier for electrons is 1.2 eV in place of 2.8. Measured barriers are nearer the latter.", "method": "Plane-wave PAW DFT in our DFT code, with waves that fade out about a cutoff of 510 eV and end at 561, the one k-point (¼, ¼, ¼) and 0.01 eV of Gaussian smearing. The meta-GGA r²SCAN and the screened hybrid HSE06 each relaxed all the atoms, at a fixed lattice. The learned potential PET-MAD, which knows no charge, relaxed 66 starts near this site and proposed 27 forms. Rough neutral single points, and then the relaxed states' orbitals, suggested which charges could be stable with the Fermi level between about -0.2 and 1.1 eV on HSE06's scale below. No charge past ±4 was tried, nor past ±2 in a cell that differs from the clean one only by an O atom or an added H. r²SCAN relaxed the likeliest forms, and some that were built by rule, with the charge +3, +2, +1, 0, −1, −2, −3 or −4. In each charge that it held, it also relaxed any new form among the lowest two that another learned potential found from those forms and 32 or more distortions. That search had two rounds, whose starts and forms are counted together, repeats included. The second had more and other distortions, and handed up to twice as many forms to r²SCAN. In the end, in the model of the images, one Gaussian and its dipole were replaced, unless that gave a lower energy, by three Gaussian charges of either sign, at the defect's centre and 4 Å above and below it, which add up to its own and are fitted to the far atoms' potential. The forms were then ranked again. HSE06 relaxed the lowest of them and further starts, with the charge +3, +2, +1, 0, −1, −2 or −3. Each charge's lowest state was then solved again, in every functional, with a free spin and a search for lower electronic states. A charge counts only if it stays at the defect. Its periodic images are removed by this study's own solution of Komsa and Pasquarello's model, with a Gaussian charge and a fitted dipole between layers of calculated permittivity, lined up at the far atoms. As a check, HSE06 relaxed each state again in a cell of twice the area, without that search. A layer's band edges are calculated apart, in the same functional on a k-mesh, and lined up by the potential at its inner atoms. They are the bulk material's, and lack a thin layer's confinement, though a monolayer's are those of the lone sheet. A crystal's have r²SCAN's shift from spin–orbit coupling, which nothing else has, and a glass's lie in the tails of its bands. No energy has vibrations or temperature.", "known_errors": "Against 10 measured levels of dangling bonds at Si and SiC under SiO₂, HSE06 was 0.58 eV off on average (28% of the gap). That failed our check, as it did no better between like cases than predicting no change. On Si its +1/0 levels were on average 0.31 eV too low (28%), and its 0/−1 levels 0.13 eV too high (12%). Against 46 measured levels of main-group defects in bulk crystals, placed in the middle of such stacks' channels, HSE06 gave a value for 43, and was 0.13 eV off on average (7% of the gap). That missed our marks, but beat predicting no change between like cases. Against 24 measured levels of transition metals placed likewise, HSE06 was 0.18 eV off on average (13% of the gap). That passed our check. Against 9 measured levels in insulators, which are less surely assigned, HSE06 gave a value for 7, and was 0.54 eV off on average (8% of the insulator's calculated gap), mostly too low. That missed our marks, but beat predicting no change between like cases. Against 36 measured valence offsets at insulators, HSE06 was 0.73 eV off on average (36% of their size), mostly too low. That missed our marks, but beat predicting no change between like cases. HSE06's isotropic hyperfine couplings were a median of 22% from 9 measured ones. That missed our marks, but beat predicting no change between like cases. A 4×4 k-mesh moved r²SCAN's formation energies of seven defects by up to 0.03 eV (about 1%) in a stack on Si that is 12 Å wide, and a Si vacancy's by 0.18 eV (about 5%) in one of 11 Å. The search for forms had one round unless the method says two, and it can miss a lower one, above all in a glass. After one round, a harder search put some charge over 0.1 eV lower in r²SCAN in 18 of 70 random defects, by 0.55 eV on average (19% of those formation energies) and up to 1.3. After two, a third round did so in 8 of 50 others, by 0.47 eV on average (23% of those formation energies) and up to 1.0. A state with fewer than two unpaired electrons had our DFT code's light search for lower electronic states, and its standard one lowered none of 180 such states. In 139 defects, VASP's r²SCAN levels on the same structures differed by 0.02 eV on average (0.8% of the first layer's HSE06 gap).", "notes": ["In HSE06's charge +2 and +1 a neighbouring As has moved into the vacant site and left its own, which makes another defect. So a level between such a charge and another joins two different defects.", "In HSE06 these atoms have left their sites in the clean stack, by up to 2.0 Å: in charge 0, As1. The energies and levels of such a charge include that rearrangement.", "In charge 0 the atoms ended in different forms in HSE06 and r²SCAN, so part of their difference is one of structure.", "In HSE06's charge −1, −2 and −3 the stack has rebonded well beyond the defect, and an atom over 5 Å away has moved by over 1 Å. Its energy and levels include that rearrangement.", "In HSE06's charge −1, −2 and −3 one of the stack's own H atoms has left its bond (Ga5–H118), which makes another defect. Its energy and levels include that reaction.", "A cell of twice the area moves HSE06's energy of charge −1 by +0.16 eV, so the values aren't converged to better than that.", "In a cell of twice the area, charge −3 relaxed to other bonds, which is part of its change there.", "In HSE06 the far atoms' potential fits the model of charge −1, −2 and −3 poorly, so its correction is less sure.", "At a level outside the gap of In₀.₅Ga₀.₅As, one of the two charges would in time give its carrier to those bands. It stays at the defect here, since this thin cell's gap is wider or its own atoms hold it."], "conventions": "Edges, levels and orbitals count from each functional's own valence edge of In₀.₅Ga₀.₅As, where that layer comes nearest to the defect. A formation energy has the Fermi level there, and exchanges atoms with tetragonal In. A solid element has its r²SCAN structure, a dense k-mesh, and no spin unless it's Cr, Mn, Fe, Co or Ni. A hybrid's energy for a metal is a doubtful zero, as the program often warned there of an unstable state, and its search lowered Co and Ni by 0.1 to 0.3 eV an atom. Atoms keep their numbers in the clean stack. The near atoms' places count from the defect's centre, with z across the layers. Each is at its periodic image nearest that, so a bond may cross the cell's edge. An IAO charge is an atom's charge in our DFT code's intrinsic atomic orbitals. A distortion includes any shift of whole layers against each other, which so small a cell can exaggerate.", "the_site_in_the_clean_stack_in_HSE06": {"atoms": [{"atom": "In18", "bonds_angstrom": ["As 2.627", "As 2.641", "As 2.642", "As 2.659"], "bond_angles_degrees": [104.1, 104.1, 106.4, 113.4, 113.7, 114.2], "iao_charge": 0.23}], "distances_between_its_neighbours_angstrom": [4.17, 4.18, 4.25, 4.4, 4.42, 4.43]}, "band_edges_eV": {"HSE06": {"In₀.₅Ga₀.₅As": {"valence": 0.0, "conduction": 0.52}, "amorphous Al₂O₃": {"valence": -3.3, "conduction": 2.14}}, "HISS": {"In₀.₅Ga₀.₅As": {"valence": 0.0, "conduction": 0.84}, "amorphous Al₂O₃": {"valence": -3.85, "conduction": 2.65}}, "TASK": {"In₀.₅Ga₀.₅As": {"valence": 0.0, "conduction": 0.83}, "amorphous Al₂O₃": {"valence": -2.89}}, "r²SCAN": {"In₀.₅Ga₀.₅As": {"valence": 0.0}, "amorphous Al₂O₃": {"valence": -2.66}}, "G₀W₀ from HSE06, in the bulk crystal, on HSE06's scale, with no like correction to the defect's levels": {"known_error": "G₀W₀'s edges aren't shown to be better than the hybrids'.", "In₀.₅Ga₀.₅As": {"valence": -0.53, "conduction": 0.14}}}, "lowest held charges as the Fermi level rises through the gap of In₀.₅Ga₀.₅As": {"HSE06": ["−1"], "HISS": ["−1"], "TASK": ["−1"], "r²SCAN": ["−1"]}, "U = E(q+1) + E(q−1) − 2E(q), in eV, by q": {"+1": {"HSE06": 1.23, "HISS": 1.38, "TASK": 1.32}}, "charges_tried_and_not_held": {"HSE06": {"+3": "a hole lay in the stack's own filled states, wholly or in part"}, "r²SCAN": {"+2": "the charge or a change of bonds went elsewhere in the stack", "−4": "an electron lay in the stack's own empty states, wholly or in part"}}, "agreement_of_the_functionals": {"formation_energies_of_one_sign": "6 of 6"}, "run_times": ["r²SCAN relaxation in our DFT code (262 atoms): 150 s on 16 vCPUs (AMD EPYC).", "search of the defect's forms with the learned potential PET-MAD, 2 runs (261 atoms): 290 to 514 s each on 16 vCPUs (AMD EPYC).", "r²SCAN single point with a search for lower states in our DFT code (262 atoms): 126 s on 32 vCPUs (AMD EPYC).", "r²SCAN rough single points on the proposed forms in our DFT code, 8 runs (261 atoms): 69 to 521 s each on 16 vCPUs (AMD EPYC 9755, Intel Xeon).", "r²SCAN relaxation in our DFT code, 83 runs (261 to 262 atoms): 15 to 62 s each on one H100.", "relaxations with a learned potential, and not DFT, 11 runs (261 atoms): 4 to 15 s each on one shared H100.", "r²SCAN single point with a search for lower states in our DFT code, 10 runs (261 atoms): 15 to 19 s each on one H100.", "HSE06 relaxation in our DFT code, 2 runs (262 to 524 atoms): 30 to 64 s each on one H200.", "HSE06 single point with a search for lower states in our DFT code (262 atoms): 59 s on one H200.", "HSE06 relaxation in our DFT code, 19 runs (261 to 523 atoms): 22 to 170 s each on one H100.", "HSE06 single point with a search for lower states in our DFT code, 14 runs (261 atoms): 53 to 69 s each on one H100.", "HISS single point with a search for lower states in our DFT code, 7 runs (261 to 262 atoms): 70 to 85 s each on one H100.", "TASK single point with a search for lower states in our DFT code, 6 runs (261 atoms): 15 to 27 s each on one H100.", "TASK single point with a search for lower states in our DFT code (262 atoms): 118 s on 32 vCPUs (AMD EPYC)."]}